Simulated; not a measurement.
{"material": "CoSn with Ni on 6 of 12 Co sites and Zn on 6 of 12 Sn sites", "family": "alloyed compounds of solder joints and wire bonds", "design": {"compound": "CoSn", "pad_additive": "Ni", "pad_percent": 50, "solder_additive": "Zn", "solder_percent": 50}, "formula": "CoNiSnZn", "started_from": "a structure of the plain compound from a list of calculated crystals, which a learned potential may have relaxed", "space_group_of_that_start": "P6/mmm", "method": "r²SCAN, at 0 K, with the cell and atoms relaxed and without spin–orbit coupling", "check_against_measurements": {"summary": "For plain compounds the change of volume passed its check against diffraction, where differences between two missed by 1.6 percentage points (root mean square, 106 crystals), or 2.1 for those of Fe and Co (19). So did an additive's effect on it in alloys without Fe or Co, missing by 0.8 in 10 series. The heat was compared with calorimetry on 52 crystals, and on 11 additions, whose effects it missed by 3.7 kJ for each mole of atoms, against a bar of 2.5, and the energy above rivals is unchecked.", "properties": {"change of volume": {"bar": "missed, with an error in an additive's effect of 1.01 percentage points in alloys with Fe or Co, the only ones that missed, against a bar of 1 and 1.7 for predicting no change", "least_change_taken_as_resolved": "2.2 percentage points"}, "heat of reaction": {"bar": "missed, with an error in a change of 11 kJ for each mole of atoms, against a bar of 8 and 27 for predicting no change", "least_change_taken_as_resolved": "11.1 kJ/mol of atoms"}}}, "warnings": "The compound is in the lowest of the ordered structures that were tried, which isn't always the one that is known, and it may form only when hot or under pressure. Most measured compounds of Cu, Ni, Fe and Co give out more heat than is calculated, so a positive heat needn't mean that one doesn't form. The rivals are the elements and a list of binary compounds, calculated in the same way, with no solid solutions or ternary compounds. Phonons aren't tested.", "volume_change_on_forming_from_the_solid_elements_percent": -1.93, "heat_of_formation_kJ_per_mole_of_atoms": -7.93, "energy_above_its_rivals_kJ_per_mole_of_atoms": 7.94, "rivals_lowest_mixture_by_shares_of_the_atoms": {"Co": 0.25, "Ni2Zn11": 0.295, "Ni3Sn4": 0.318, "NiSn": 0.136}, "largest_move_of_an_atom_on_relaxing_angstrom": 0.14, "largest_strain_of_the_cells_shape_percent": 1.6, "passes_the_test_of_stability": false, "test_of_stability": "On relaxing, no atom moves by over 0.6 Å and the cell's shape strains by at most 12%. The crystal also lies at most 5 kJ for each mole of atoms above its rivals, or, if the compound without additives already lies above its own rivals, at most 5 kJ more than that.", "volume_cubic_angstrom_per_atom": 15.478, "density_g_per_cm3": 8.092, "structure_before_relaxing": {"cell_angstrom": [[5.0801, -4.0682, 0.0], [5.0801, 4.0682, 0.0], [-5.0801, 0.0, 8.799]], "symbols": ["Co", "Ni", "Co", "Sn", "Zn", "Sn", "Co", "Ni", "Ni", "Sn", "Zn", "Sn", "Co", "Ni", "Ni", "Zn", "Zn", "Sn", "Co", "Ni", "Co", "Zn", "Zn", "Sn"], "fractional_positions": [[0.75, 0.75, 0.75], [0.0, 0.0, 0.75], [0.25, 0.25, 0.0], [0.91667, 0.41667, 0.83333], [0.58333, 0.08333, 0.66667], [-0.0, -0.0, 0.0], [0.25, 0.25, 0.75], [0.5, 0.5, 0.75], [0.75, 0.75, 0.0], [0.41667, 0.91667, 0.83333], [0.08333, 0.58333, 0.66667], [0.5, 0.5, 0.0], [0.75, 0.75, 0.25], [-0.0, -0.0, 0.25], [0.25, 0.25, 0.5], [0.91667, 0.41667, 0.33333], [0.58333, 0.08333, 0.16667], [-0.0, -0.0, 0.5], [0.25, 0.25, 0.25], [0.5, 0.5, 0.25], [0.75, 0.75, 0.5], [0.41667, 0.91667, 0.33333], [0.08333, 0.58333, 0.16667], [0.5, 0.5, 0.5]]}, "structure_after_relaxing": {"cell_angstrom": [[5.129, -4.1527, 0.0105], [5.129, 4.1527, 0.0105], [-5.1109, -0.0, 8.7099]], "symbols": ["Co", "Ni", "Co", "Sn", "Zn", "Sn", "Co", "Ni", "Ni", "Sn", "Zn", "Sn", "Co", "Ni", "Ni", "Zn", "Zn", "Sn", "Co", "Ni", "Co", "Zn", "Zn", "Sn"], "fractional_positions": [[0.74613, 0.74613, 0.73424], [-0.00487, -0.00487, 0.74458], [0.25084, 0.25084, 0.01335], [0.92039, 0.41938, 0.83355], [0.57998, 0.08633, 0.66375], [-0.00853, -0.00853, -0.00539], [0.25441, 0.25441, 0.74962], [0.49676, 0.49676, 0.74765], [0.75098, 0.75098, 0.00789], [0.41938, 0.92039, 0.83355], [0.08633, 0.57998, 0.66375], [0.50123, 0.50123, 0.00469], [0.75321, 0.75321, 0.2591], [0.0018, 0.0018, 0.25005], [0.2493, 0.2493, 0.49719], [0.91559, 0.41243, 0.33001], [0.59233, 0.08931, 0.1785], [0.00558, 0.00558, 0.49986], [0.24421, 0.24421, 0.24177], [0.50261, 0.50261, 0.25326], [0.74926, 0.74926, 0.49728], [0.41243, 0.91559, 0.33001], [0.08931, 0.59233, 0.1785], [0.49134, 0.49134, 0.49326]]}, "additives_sites": "One ordered arrangement, the lowest that the learned potential PET-MAD found on relaxing candidates. It also gave the starting volume.", "moments_from_a_parallel_start_bohr_magnetons": [1.17, 0.02, 1.31, -0.01, -0.01, -0.02, -0.78, -0.01, 0.01, -0.01, -0.01, -0.01, 1.37, 0.19, -0.03, -0.02, -0.02, -0.01, 1.47, 0.02, 1.65, -0.02, -0.02, -0.02], "run_times": ["search of arrangements with the learned potential PET-MAD (24 atoms): 112 s on 16 vCPUs (AMD EPYC).", "r²SCAN relaxation of the cell (24 atoms): 5,598 s on 16 vCPUs (Intel Xeon).", "r²SCAN relaxation of the cell (24 atoms): 5,254 s on 60 vCPUs (Intel Xeon)."]}